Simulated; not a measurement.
{"formula": "CoO", "space_group": "R-3m", "property": "the elastic constants, and the bulk, shear and Young's moduli", "method": {"name": "small strains, starting from the crystal as relaxed in rVV10", "program": "VASP 6.6.1", "run_in": "rVV10", "as_run": ["VASP strained the relaxed crystal, in rVV10."], "by_quantity": ["bulk modulus: rVV10, Hill's mean", "elastic constant C₁₁, elastic constant C₁₂, elastic constant C₁₃, elastic constant C₃₃, elastic constant C₄₄, elastic constant C₆₆: rVV10; in the listed cell's axes, as a mean over any domains of the calculated R-3m structure"], "in_general": "The cell is strained slightly along each independent direction, its atoms are relaxed, and the elastic constants are read from the stresses, in the ground state's own method and magnetic order. The moduli are Hill's means for a dense polycrystal at 0 K. They say how a perfect crystal gives at first, and nothing of when it yields or breaks. Our DFT code, VASP or ABINIT gives the forces and stresses, and our own scripts fit the constants to them. Outside our DFT code they also relax the atoms, and they correct VASP's stress for its cutoff.", "caveats": ["The ground state's runs didn't search the filling of the open d or f shell, so a state of lower energy, perhaps with a gap, may have been missed."]}, "notes": ["VASP strained the relaxed crystal, in rVV10."], "structure": {"cell": {"a": 2.855, "c": 8.025}, "sites": [["Co", "3a", 0, 0, 0], ["O", "3b", 0, 0, 0.5]], "relaxed_in": "rVV10", "starting_structure": "a measured one from the Crystallography Open Database"}, "values": {"bulk_modulus_in_GPa": 187, "shear_modulus_in_GPa": 67, "Young's_modulus_in_GPa": 181}, "notes_on_the_results": {"notes": ["Elastic constants in GPa (atoms relaxed under strains of about 2%, x along a and y in the plane of a and b): C₁₁ = 239, C₁₂ = 118, C₁₃ = 174, C₃₃ = 359, C₄₄ = 82.3, C₁₄ = −14.4.", "A polycrystal, by Hill's mean: bulk modulus 187 GPa, shear modulus 67.5 GPa, Young's modulus 181 GPa, Poisson's ratio 0.34."]}, "run_times": {"this_calculation": ["The learned potential PET-OMat, finite-difference Hessian to precondition DFT's relaxation, 5 runs (4 atoms): 1 s each on 4 vCPUs (AMD EPYC), summing to 5 s.", "VASP, rVV10 relaxation in a fixed cell for the elastic constants, 5 runs (4 atoms, 26×26×26 k-mesh, spin-polarised, 1 step): 11 min to 1.9 h each on 16 vCPUs, summing to 7.3 h.", "Together these used 118 vCPU-hours."]}}